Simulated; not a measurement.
{"material": "amorphous SrTiO₃", "defect": "Ga in place of Ti", "method": "These results are calculated by density functional theory, in the hybrid HSE06 unless a key names another functional. The film is modelled by 6 periodic cells, with no surface, which were chosen from 8 for a low energy and a wide gap. First the learned potential PET-MAD-S 1.6 quenched them from the melt at about 60 K/ps, with springs to keep hot anions from pairing. r²SCAN then aged each by keeping whichever of over 100 local disturbances lowered it, and r²SCAN+rVV10 relaxed it to zero stress. Plain r²SCAN then relaxed its atoms once more. Each site is a random Ti atom of a cell. The film only relaxes about the defect, and isn't melted or annealed with it, so an impurity that was there during growth may be bonded otherwise. Our plane-wave PAW DFT code relaxed each charge at fixed volume and spin, first in r²SCAN (500 eV) from distorted starts and from the neighbouring charges' structures, and then in HSE06 (450 eV) from the best of those, at Γ. Spin–orbit coupling and zero-point motion are left out. Charged cells have Kumagai and Oba's correction, and vertical levels that of Gake et al., both in our own code, with the film's dielectric constants from perturbation theory in r²SCAN, at Γ in one to three of its cells.", "known_error": "In our tests, mostly on vacancies, H and main-group guests in oxides and nitrides, a site's thermodynamic level in HSE06 moved by 0.05 eV in VASP at the same structures (root mean square), by 0.2 in a cell four times as large, and by 0.2 with 60% more starts, which moved a mean of six sites by 0.1. Most hardly moved, and a few by 1 eV or more. Those starts moved HSE06's vertical levels by 0.4 eV, and formation energies in both HSE06 and r²SCAN by 0.2, apart from two sites in Si₃N₄. Where we compared them, HSE06's gaps of such cells lay from about 1.5 eV under measured ones (SiO₂ and AlN) to about 1 over (Nb₂O₅), so whether a level near an edge is in a real film's gap isn't settled.", "check_against_measurements": "In HSE06, eleven vertical levels in amorphous oxides were 0.9 eV from measured absorption, photoemission and detrapping energies (root mean square), which misses our bar of 0.6, though an absorption also has the attraction that these leave out. The error in a change was 1.2 eV, against 2.1 for predicting none. HSE06's thermodynamic levels in two silicate glasses failed against redox potentials in melts: under 80% of pairs were in order, and changes were worse than predicting none. A melt compensates each charge and these cells don't, and the errors follow the defect's charge, by about 1 eV for each unit.", "definitions": "A level is the Fermi level at which two relaxed charges are equal in energy, whatever barrier lies between them. A vertical level keeps the atoms of its first charge, and has no attraction between electron and hole. Each method's edges are its own highest filled and lowest empty levels of the same cell with nothing added. They can be tail states, and they and the film's own traps can lie on the miscoordinated atoms that a fast quench leaves. U is the level at which a charge gains an electron less that at which it loses one. It is given only at sites where every carrier is on or beside the defect, and the spin on the Ga changes in both steps with no bond between anions made or broken, so its mean needn't be the difference of the mean levels. A carrier counts as spread if under about half of it lies in a sphere of 15 atoms' volume. So small a cell can't hold a shallow, hydrogen-like state. A state with no unpaired electron is spin-restricted. Each method has its own state of each charge, which is the lowest that it found, except that one with a spread carrier has to be 0.7 eV lower to count, and one with a carrier trapped elsewhere 0.5 eV. Charges that weren't tried can be lower, as the film itself can trap further carriers. A bond is any contact within 0.45 Å of the covalent radii's sum that no third atom bridges at over 80°. Formation energies have the Fermi level at the method's own valence edge, and exchange atoms with α-Ga and ω-Ti. They leave out what the glass itself gained, where undoing the defect shows a gain. If the Ga held all the change, its formal valence would be the charge plus 4. An atom's spin or share is that in its Voronoi cell.", "charges_tried": ["0", "−1", "−2", "−3"], "site": "1 of 6", "place_angstrom": [0.86, 7.32, 8.16], "bonds_of_the_Ti_that_was_there_in_r2scan": "O at 1.80, O at 1.81, O at 1.97, O at 2.00, O at 2.01 Å", "the_host_cells_atoms_by_number_of_bonds_in_r2scan": {"O": {"2": 1, "3": 10, "4": 48, "5": 4}, "Sr": {"5": 1, "6": 8, "7": 9, "8": 2, "9": 1}, "Ti": {"4": 3, "5": 17, "6": 1}}, "structure_before_relaxing_made_from_the_r2scan_host": {"lattice_angstrom": [[11.994, 0.197, -0.07], [0.201, 11.336, -0.005], [-0.07, -0.004, 11.372]], "positions_angstrom": {"O1": [6.09, 8.3, 1.31], "O2": [8.15, 10.13, 2.03], "O3": [11.66, 6.28, 7.57], "O4": [7.98, 3.08, 9.49], "O5": [3.28, 1.08, 1.84], "O6": [11.63, 4.36, 5.38], "O7": [2.01, 10.99, 9.02], "O8": [2.81, 3.85, 11.35], "O9": [4.29, 8.59, 3.77], "O10": [4.57, 6.21, 6.35], "O11": [7.09, 2.88, 3.78], "O12": [4.93, 10.62, 11.41], "O13": [2.31, 11.49, 6.18], "O14": [8.12, 6.04, 11.34], "O15": [1.12, 10.56, 0.79], "O16": [10.09, 4.33, 10.76], "O17": [11.24, 0.11, 7.97], "O18": [6.34, 3.1, 7.26], "O19": [0.9, 2.16, 8.48], "O20": [9.25, 8.57, 6.23], "O21": [9.56, 2.93, 4.23], "O22": [7.79, 4.93, 5.82], "O23": [4.37, 6.12, -0.12], "O24": [10.22, 0.07, 12.96], "O25": [8.97, 10.88, 7.54], "O26": [0.01, 1.77, 0.14], "O27": [7.5, 10.69, 4.61], "O28": [1.39, 10.62, 3.68], "O29": [10.06, -0.73, 5.0], "O30": [4.81, 1.34, 4.69], "O31": [5.45, 10.7, 2.8], "O32": [4.74, 3.23, 2.61], "O33": [8.25, 8.43, 8.92], "O34": [5.12, 7.76, 8.53], "O35": [9.58, 11.14, 10.25], "O36": [4.48, 2.45, 9.77], "O37": [12.39, 13.31, 2.86], "O38": [6.13, 3.93, 0.17], "O39": [0.68, 5.22, 2.01], "O40": [6.35, 1.45, 1.65], "O41": [8.4, 3.33, 1.28], "O42": [7.12, 8.16, 4.42], "O43": [5.22, 9.85, 6.03], "O44": [9.83, 8.31, 3.54], "O45": [2.27, 2.15, 4.55], "O46": [6.62, 10.97, 8.75], "O47": [-0.22, 1.33, 5.84], "O48": [4.57, 4.8, 8.81], "O49": [4.4, 1.14, 7.47], "O50": [8.0, 5.59, 8.46], "O51": [9.63, 3.23, 7.26], "O52": [2.21, 7.55, 1.83], "O53": [7.51, 9.99, 11.02], "O54": [2.61, 8.08, 7.53], "O55": [3.04, 5.38, 3.61], "O56": [10.24, 8.73, 0.45], "O57": [9.45, 5.47, 3.42], "O58": [0.33, 7.6, 9.86], "O59": [11.9, 8.99, 7.14], "O60": [0.78, 7.37, 4.32], "O61": [3.47, 3.27, 6.62], "O62": [6.75, 5.18, 2.92], "O63": [2.16, 5.92, 8.65], "Sr64": [9.96, 6.74, 9.65], "Sr65": [6.41, 1.33, 10.59], "Sr66": [4.73, 6.64, 2.34], "Sr67": [5.03, 4.28, 4.93], "Sr68": [2.3, 3.32, 2.38], "Sr69": [2.48, 8.97, 5.35], "Sr70": [6.99, 7.32, 6.85], "Sr71": [1.75, 6.1, 11.19], "Sr72": [6.67, 0.59, 6.54], "Sr73": [11.78, 9.18, 2.56], "Sr74": [-0.04, 9.91, 10.06], "Sr75": [8.47, 0.95, 3.17], "Sr76": [4.3, 10.08, 8.4], "Sr77": [3.23, 9.9, 1.84], "Sr78": [10.38, 2.11, 9.43], "Sr79": [2.38, 1.46, 10.65], "Sr80": [1.27, 4.2, 7.23], "Sr81": [10.74, 3.95, 1.96], "Sr82": [6.41, 7.42, 10.43], "Sr83": [8.27, 7.2, 2.15], "Sr84": [10.73, 6.7, 5.3], "Ti85": [4.41, 4.39, 10.7], "Ti86": [8.32, 4.26, 11.03], "Ti87": [5.77, 9.5, 4.38], "Ti88": [11.96, 0.8, 1.38], "Ti89": [1.63, 6.36, 3.08], "Ti90": [0.91, 0.54, 7.72], "Ti91": [4.81, 1.26, 2.72], "Ti92": [3.47, 1.47, 5.9], "Ti93": [6.34, 10.05, 1.13], "Ti94": [9.3, 10.22, 0.55], "Ti95": [7.97, 4.0, 7.76], "Ti96": [8.2, 10.2, 9.12], "Ti97": [0.95, 0.9, 4.45], "Ti98": [10.62, 2.98, 5.68], "Ti99": [3.86, 6.63, 7.9], "Ti100": [8.18, 4.41, 4.14], "Ti101": [8.75, 9.27, 4.61], "Ti102": [10.47, 10.13, 6.71], "Ti103": [6.5, 3.46, 2.02], "Ti104": [4.69, 3.03, 8.06], "Ga105": [0.86, 7.32, 8.16]}}, "gap_in_hse06_ev": 4.8, "gap_in_r2scan_ev": 3.48, "levels": [{"charges": "0/−1", "above_valence_edge_in_hse06_ev": 1.59, "below_conduction_edge_in_hse06_ev": 3.21, "above_valence_edge_in_r2scan_ev": 0.82, "notes_on_hse06": ["Here the spin changes on the atoms beside the Ga, and hardly on the Ga itself."]}, {"charges": "−1/−2", "above_valence_edge_in_hse06_ev": 4.22, "below_conduction_edge_in_hse06_ev": 0.58, "above_valence_edge_in_r2scan_ev": 3.6, "notes_on_hse06": ["Here a carrier lies mainly on the film's atoms beyond the defect's first neighbours at charge −2, in a trap that the film has anyway or that the defect made."]}, {"charges": "−2/−3", "above_valence_edge_in_hse06_ev": 4.63, "below_conduction_edge_in_hse06_ev": 0.17, "above_valence_edge_in_r2scan_ev": 3.47, "notes_on_hse06": ["Here a carrier lies mainly on the film's atoms beyond the defect's first neighbours at charge −2, in a trap that the film has anyway or that the defect made."]}], "vertical_levels": [{"from_charge": "0", "to_charge": "−1", "above_valence_edge_in_hse06_ev": 3.24, "below_conduction_edge_in_hse06_ev": 1.56}, {"from_charge": "−3", "to_charge": "−2", "above_valence_edge_in_hse06_ev": 2.03, "below_conduction_edge_in_hse06_ev": 2.77}], "states_in_hse06": [{"charge": "0", "unpaired_electrons": 1, "carriers": "on or beside the defect", "lowest_of_the_charges_tried_at_fermi_levels": "below 1.59 eV", "formation_energy_in_r2scan_ev": 6.06, "bonds_of_the_added_Ga": "O at 1.82, O at 1.84, O at 1.87, O at 1.89 Å", "atoms_with_most_spin": [{"atom": "O63", "spin": 0.8, "from_the_added_atom_angstrom": 2.8, "bonds": "Ti at 2.00, Sr at 2.48, Sr at 2.55 Å"}, {"atom": "O48", "spin": 0.15, "from_the_added_atom_angstrom": 4.9, "bonds": "Ti at 1.96, Ti at 1.98, Ti at 2.08 Å"}], "other_minima": [{"uncorrected_energy_over_this_in_hse06_ev": 0.22, "unpaired_electrons": 1}, {"uncorrected_energy_over_this_in_hse06_ev": 0.59, "unpaired_electrons": 1}, {"uncorrected_energy_over_this_in_hse06_ev": 0.78, "unpaired_electrons": 1}], "unpaired_electrons_tried_in_either_method": [1], "starts": {"HSE06": 4, "r²SCAN": 10}, "largest_force_ev_per_angstrom": 0.018, "relaxed_positions_of_atoms_that_moved_over_0.15_angstrom": {"O10": [4.75, 6.17, 6.38], "O54": [2.43, 7.61, 7.44], "O59": [11.87, 9.02, 6.88], "O63": [2.49, 5.56, 8.84], "Sr76": [4.41, 10.17, 8.54], "Ga105": [0.66, 7.46, 7.99]}}, {"charge": "−1", "unpaired_electrons": 0, "lowest_of_the_charges_tried_at_fermi_levels": "above 1.59 eV and below 4.22 eV", "formation_energy_in_r2scan_ev": 6.88, "correction_included_in_hse06_ev": 0.1, "bonds_of_the_added_Ga": "O at 1.81, O at 1.83, O at 1.85, O at 1.87 Å", "unpaired_electrons_tried_in_either_method": [0], "starts": {"HSE06": 2, "r²SCAN": 11}, "largest_force_ev_per_angstrom": 0.01, "relaxed_positions_of_atoms_that_moved_over_0.15_angstrom": {"O1": [6.19, 8.26, 1.09], "O3": [11.47, 6.14, 7.63], "O8": [2.68, 3.81, 11.45], "O10": [4.76, 6.14, 6.43], "O23": [4.25, 6.11, -0.03], "O28": [1.45, 10.55, 3.81], "O33": [8.07, 8.51, 9.07], "O34": [4.82, 7.78, 8.6], "O35": [9.75, 11.0, 10.24], "O36": [4.33, 2.57, 9.69], "O38": [5.95, 3.97, 0.19], "O46": [6.69, 11.14, 8.79], "O48": [5.14, 4.86, 8.8], "O50": [8.07, 5.64, 8.33], "O53": [7.55, 10.47, 11.1], "O54": [2.28, 7.15, 7.33], "O59": [11.87, 8.99, 6.92], "O63": [2.77, 5.2, 9.15], "Sr65": [6.32, 1.49, 10.59], "Sr69": [2.5, 8.81, 5.49], "Sr71": [1.61, 6.14, 11.21], "Sr76": [4.48, 10.21, 8.67], "Sr80": [1.27, 4.34, 7.35], "Sr82": [6.28, 7.0, 10.32], "Ti85": [4.08, 4.5, 10.55], "Ti99": [3.92, 6.37, 7.96], "Ti104": [4.78, 3.16, 8.03], "Ga105": [0.57, 7.37, 8.0]}}, {"charge": "−2", "unpaired_electrons": 1, "carriers": "some trapped elsewhere in the film", "lowest_of_the_charges_tried_at_fermi_levels": "above 4.22 eV and below 4.63 eV", "formation_energy_in_r2scan_ev": 10.48, "correction_included_in_hse06_ev": 0.45, "bonds_of_the_added_Ga": "O at 1.81, O at 1.84, O at 1.85, O at 1.88 Å", "atoms_with_most_spin": [{"atom": "Ti104", "spin": 0.84, "from_the_added_atom_angstrom": 5.9, "bonds": "O at 1.87, O at 1.94, O at 1.99, O at 2.06, O at 2.13 Å"}], "other_minima": [{"uncorrected_energy_over_this_in_hse06_ev": 0.08, "unpaired_electrons": 1}], "unpaired_electrons_tried_in_either_method": [1], "starts": {"HSE06": 3, "r²SCAN": 20}, "largest_force_ev_per_angstrom": 0.021, "relaxed_positions_of_atoms_that_moved_over_0.15_angstrom": {"O1": [6.17, 8.25, 1.09], "O3": [11.46, 6.12, 7.64], "O8": [2.59, 3.83, 11.47], "O10": [4.78, 6.12, 6.46], "O18": [6.45, 3.19, 7.07], "O22": [8.03, 5.0, 5.71], "O23": [4.2, 6.1, 0.05], "O26": [-0.1, 1.68, 0.05], "O28": [1.45, 10.49, 3.81], "O33": [8.05, 8.52, 9.08], "O34": [4.81, 7.8, 8.6], "O35": [9.76, 10.97, 10.25], "O36": [4.28, 2.62, 9.77], "O43": [5.27, 9.74, 6.12], "O46": [6.68, 11.15, 8.8], "O48": [5.13, 4.98, 8.93], "O50": [8.05, 5.65, 8.31], "O52": [2.08, 7.61, 1.9], "O53": [7.55, 10.48, 11.11], "O54": [2.27, 7.12, 7.34], "O57": [9.49, 5.44, 3.25], "O59": [11.85, 8.98, 6.98], "O63": [2.72, 5.22, 9.19], "Sr65": [6.26, 1.5, 10.6], "Sr69": [2.5, 8.79, 5.51], "Sr71": [1.57, 6.15, 11.26], "Sr76": [4.47, 10.23, 8.66], "Sr79": [2.26, 1.59, 10.61], "Sr80": [1.31, 4.34, 7.33], "Sr82": [6.22, 6.93, 10.33], "Sr84": [10.63, 6.59, 5.33], "Ti85": [4.0, 4.52, 10.54], "Ti99": [3.95, 6.35, 8.0], "Ga105": [0.56, 7.34, 8.01]}}, {"charge": "−3", "unpaired_electrons": 0, "carriers": "on or beside the defect", "lowest_of_the_charges_tried_at_fermi_levels": "above 4.63 eV", "formation_energy_in_r2scan_ev": 13.94, "correction_included_in_hse06_ev": 0.85, "bonds_of_the_added_Ga": "O at 1.85, O at 1.99, O at 2.29, Sr at 3.20, Sr at 3.31 Å", "other_minima": [{"uncorrected_energy_over_this_in_hse06_ev": -0.25, "unpaired_electrons": 2, "carriers": "some trapped elsewhere in the film"}], "unpaired_electrons_tried_in_either_method": [0, 2], "starts": {"HSE06": 2, "r²SCAN": 34}, "largest_force_ev_per_angstrom": 0.032, "relaxed_positions_of_atoms_that_moved_over_0.15_angstrom": {"O1": [6.09, 8.25, 0.91], "O2": [8.13, 9.82, 1.9], "O3": [9.86, 5.1, 7.91], "O4": [8.51, 3.45, 9.68], "O6": [11.53, 4.11, 5.52], "O7": [2.28, 11.18, 8.93], "O8": [2.08, 3.64, 11.27], "O10": [3.86, 6.45, 6.43], "O12": [4.89, 10.62, 11.23], "O14": [8.35, 6.17, 11.27], "O15": [1.25, 10.64, 0.59], "O16": [10.51, 4.53, 11.26], "O17": [11.46, 0.66, 8.13], "O18": [6.49, 3.07, 7.85], "O19": [1.36, 2.49, 7.94], "O20": [8.83, 8.14, 6.51], "O21": [9.56, 2.7, 4.16], "O22": [7.79, 4.77, 5.82], "O23": [4.12, 5.61, 0.06], "O25": [9.16, 10.81, 7.59], "O26": [-0.14, 1.64, -0.1], "O27": [7.36, 10.63, 4.83], "O28": [1.53, 10.51, 3.77], "O29": [9.81, -0.75, 4.95], "O30": [4.77, 1.01, 4.55], "O31": [5.62, 10.69, 2.57], "O33": [7.42, 8.7, 8.99], "O34": [4.79, 7.72, 8.78], "O35": [9.85, 9.87, 10.11], "O36": [4.26, 2.68, 9.83], "O37": [12.55, 13.08, 2.68], "O38": [6.54, 4.13, 0.21], "O39": [0.65, 5.13, 2.33], "O40": [6.41, 1.59, 1.51], "O41": [8.56, 3.44, 1.53], "O42": [6.9, 8.16, 4.49], "O43": [5.07, 9.56, 6.14], "O44": [9.64, 8.13, 3.99], "O46": [6.85, 11.45, 8.71], "O47": [-0.35, 0.92, 5.64], "O48": [4.4, 4.87, 8.59], "O50": [7.37, 5.78, 8.4], "O51": [9.35, 2.57, 6.99], "O53": [7.7, 10.72, 11.05], "O54": [2.18, 8.02, 8.04], "O56": [10.32, 8.49, 1.09], "O57": [9.46, 5.34, 3.54], "O58": [-0.2, 7.33, 9.62], "O59": [11.8, 9.59, 6.94], "O61": [3.92, 3.31, 6.31], "O63": [2.16, 5.64, 9.32], "Sr64": [9.43, 7.22, 9.2], "Sr65": [6.6, 1.81, 10.42], "Sr66": [4.64, 6.76, 2.18], "Sr67": [5.13, 4.61, 4.79], "Sr69": [2.6, 8.75, 5.66], "Sr70": [6.47, 7.49, 6.93], "Sr71": [0.59, 5.9, 11.35], "Sr72": [7.17, 1.02, 6.59], "Sr73": [11.47, 9.3, 3.2], "Sr74": [0.32, 9.65, 9.58], "Sr75": [8.3, 0.7, 3.12], "Sr76": [4.71, 10.22, 8.66], "Sr78": [10.95, 3.03, 9.19], "Sr79": [2.56, 1.24, 10.82], "Sr80": [1.76, 4.37, 6.26], "Sr81": [10.84, 3.8, 2.3], "Sr82": [6.12, 6.48, 10.38], "Sr84": [10.45, 6.41, 5.56], "Ti85": [3.34, 4.49, 10.28], "Ti86": [8.7, 4.41, 11.27], "Ti88": [11.91, 0.72, 1.13], "Ti90": [1.19, 0.76, 7.68], "Ti92": [3.62, 1.48, 5.82], "Ti93": [6.36, 10.03, 0.88], "Ti94": [9.48, 9.95, 0.6], "Ti95": [8.25, 4.37, 7.83], "Ti97": [1.06, 0.8, 4.39], "Ti98": [10.53, 2.68, 5.66], "Ti99": [3.49, 6.7, 8.16], "Ti100": [8.17, 4.24, 4.13], "Ti101": [8.63, 9.12, 5.06], "Ti102": [10.74, 10.9, 6.67], "Ti103": [6.59, 3.54, 1.88], "Ga105": [0.63, 6.77, 8.05]}}]}